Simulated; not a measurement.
{"formula": "LaY2P3", "space_group": "P-3m1", "property": "optical response and colour of a metal", "method": {"name": "r²SCAN", "program": "dft", "known_error": "In our tests on 21 metals, its reflectance near 633 nm missed the measured one by 4 percentage points in the median, but by 19 to 28 in copper, TiN and AuAl₂, and in an earlier test by 38 in VN."}, "notes": ["The spectrum is that of independent particles, without local fields or spin–orbit coupling. The free electrons' damping isn't calculated, but taken as 0.1 eV. The transitions between bands are smeared by 0.1 eV, and their lifetimes, which would smooth peaks and dips, are left out.", "A reflectance is a flat surface's at normal incidence, and the colour is that of its mirror reflection in daylight. They and ε are means over polarisations. The film is free-standing and has that mean ε, and the sunlight is AM1.5G. The sphere is far smaller than the wavelength, and a value for a range is a mean over photon energy.", "r²SCAN misplaces the f levels of La, so the transitions from or to them are unreliable."], "caution": "Some of these results are doubtful; see the notes after them.", "values": {"unscreened_plasma_energy_of_free_electrons_eV": null, "polarisation_of_plasmon_and_onset": "none, as they are those of the mean ε", "lowest_plasmon_eV": null, "interband_onset_eV": 0.55, "reflectance_percent": {"450 nm": 33, "550 nm": 33, "633 nm": 35, "650 nm": 36}, "permittivity_at_633_nm": {"ε1": 8.3, "ε2": 9.4}, "interband_ε2": {"0.5 eV": 0.5, "0.75 eV": 6.9, "1 eV": 9.9, "1.25 eV": 9.6, "1.5 eV": 9.5, "2 eV": 9.3, "3 eV": 8.6, "5 eV": 8.9}, "colour_CIELAB": {"L*": 65, "a*": 2, "b*": 1, "C*": 2}, "sunlight_absorbed_by_an_opaque_piece_percent": 64, "daylight_through_a_10_nm_film_percent": 43, "width_of_hyperbolic_range_eV": 0.0, "absorption_of_a_small_sphere_in_water_um2_per_um3": {"400 to 700 nm": 11, "700 to 1350 nm": 4.4}, "mean_interband_ε2_from_800_to_2500_nm": 7.9}, "structure": {"cell": {"a": 4.109, "c": 10.074}, "sites": [["La", "1a", 0, 0, 0], ["Y", "2d", "1/3", "2/3", 0.34], ["P", "1b", 0, 0, 0.5], ["P", "2d", "1/3", "2/3", 0.8207]], "relaxed_in": "r²SCAN", "starting_structure": "a calculated one from the Open Quantum Materials Database"}, "ground_state": {"method": "r²SCAN", "program": "dft", "energy_above_hull_meV_per_atom": 16, "magnetic_order": "none"}, "notes_on_the_results": {"notes": ["In this method it is a semimetal, whose few free carriers depend on how the Fermi level is smeared. Their plasma energy comes out about 1.2 eV, which is too rough to count as a value, and the plasmon gets none either.", "Up to 8 eV, the mean ε₂ of the transitions between bands has local peaks of 10 at 1.7 eV and 9.6 at 4.3 eV. It first reaches 1 at 0.55 eV.", "The absorption of a small sphere of it in water has no strong, clear peak between 0.5 and 5 eV, but rises to 42 μm² per μm³ by 5 eV. The sphere's plasmon needs ε₁ near −3.5 and a small ε₂.", "From 6.43 eV to 6.54 eV, ε₁ is negative for one polarisation and positive for another. But to count as hyperbolic it has to be larger in size than ε₂ in both, and no such range is 0.05 eV wide. Within that stretch it comes nearest at 6.48 eV, where ε is −0.17 + 7.8i across c and 0.19 + 8.1i along c."]}, "run_times": {"this_property": ["r²SCAN single point with independent-particle optics (6 atoms, 540 k-points, 89 bands, k·p interpolation between the k-points): 60 s on 4 vCPUs (Intel Xeon)."]}}